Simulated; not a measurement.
{"formula": "MgMn2Pt9", "space_group": "P4/mmm", "property": "Bader charges", "method": {"name": "r²SCAN, with Bader's analysis of the density", "program": "our DFT code", "known_error": "In our tests on over 100 crystals, our DFT code's and VASP's mean charges of an element differed by 0.01 e in the median, and by about 0.3 e at most, in perchlorates, where our DFT code's match a calculation with all the electrons."}, "notes": ["Sites are numbered by element in the order of the structure's list, and are given only where an element's atoms differ by 0.05 e or more.", "A Bader charge is not an oxidation state: in a salt it's usually smaller, and in an alloy it also counts how the atoms share the space.", "Our own script averages the atoms' charges, and gives any maximum of the density on a bond between two like atoms of a non-metal or metalloid to those atoms.", "Electrons between the atoms, as in an electride, count as an atom's unless the density has a maximum there.", "The values leave out spin–orbit coupling.", "The remaining notes are on the crystal's structure and ground state.", "r²SCAN can give a metal moments that are too large, or that the real one lacks, and can choose the wrong order."], "caution": "The crystal's structure or ground state is in some doubt; see the notes after the results.", "structure": {"cell": {"a": 3.916, "c": 11.744}, "sites": [["Mg", "1a", 0, 0, 0], ["Mn", "2g", 0, 0, 0.3339], ["Pt", "1c", 0.5, 0.5, 0], ["Pt", "2e", 0, 0.5, 0.5], ["Pt", "2h", 0.5, 0.5, 0.3337], ["Pt", "4i", 0, 0.5, 0.1684]], "relaxed_in": "r²SCAN", "starting_structure": "a calculated one from the Alexandria database"}, "values": {"mean_charges_e": {"Mg": 1.66, "Mn": 1.13, "Pt": -0.44}, "charges_of_unlike_sites_e": {"Pt1": -0.56, "Pt2": -0.38, "Pt3": -0.37, "Pt4": -0.46}, "mean_basin_volumes_Å3": {"Mg": 4.9, "Mn": 9.5, "Pt": 17.3}}, "ground_state": {"method": "r²SCAN", "program": "our DFT code", "energy_above_hull_meV_per_atom": 0, "magnetic_order": "antiferromagnetic", "kind_of_order_is_decided_in_this_method": false}, "notes_on_the_results": {"notes": ["The remaining notes are on the crystal's structure and ground state.", "The magnetic order is undecided, since the lowest states are too close to rank with confidence."]}, "run_times": {"this_property": ["Our DFT code, r²SCAN single point with Bader charges (24 atoms, 324 k-points, spin-polarised): 49 s on 16 vCPUs (AMD EPYC)."]}}